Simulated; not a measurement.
{"series": "on bare Ge(100), with buckled dimers (p(2×2)): a precursor of Si dissociates at its bond to NMe₂", "what_changes": "the rest of the precursor", "about": "These values are gathered from the members' own records, and the series may have further members that aren't given here. A pair of members is compared in the methods that have both. The methods disagree on it if two put it in opposite orders, each by more than any stated margin, and it's otherwise too close to tell if one is within that margin. Signs are counted likewise. A percentage is null where the mean size is within the margin. Agreement between methods doesn't show that they're right.", "quantities": [{"quantity": "the barrier from the lowest earlier minimum on the surface to the saddle, in eV", "methods_and_checks": ["Plane-wave PAW DFT on slabs in the DFT code, with no zero-point terms. A learned potential proposed the structures, r²SCAN+rVV10 converged them, and any other method is a single point on those. This sort of step missed our check against measurements. Against 2 measured activation energies of water's and methanol's sticking on Si(001), with zero-point terms added, r²SCAN+rVV10 was off by 0.45 eV on average (123% of their mean size), and too low in each. On the same structures the error was 0.27 eV (74%) in HSE06-D3(BJ), 0.33 eV (92%) in rev-vdW-DF2, 0.15 eV (40%) in RPBE. An apparent activation energy of sticking is only a rough measure of the saddle's energy from the gas. No precursor was checked. RPBE has no dispersion term, so can put a state that dispersion binds, as it does a large adsorbed molecule, far too high. The methods' agreement is therefore also counted without it."], "members": [{"member": "SiH(NMe₂)₃", "note": "Its own record lists a doubt.", "r²SCAN+rVV10": 0.99, "HSE06-D3(BJ)": 0.98, "rev-vdW-DF2": 0.97, "RPBE": 0.71}, {"member": "SiMe₃(NMe₂)", "r²SCAN+rVV10": 1.3, "HSE06-D3(BJ)": 1.37, "rev-vdW-DF2": 1.28, "RPBE": 1.12}], "agreement": {"margin": 0.03, "all methods but RPBE": {"on_each_member's_sign": {"agree": 2, "disagree": 0}, "on_each_pair's_order": {"agree": 1, "disagree": 0}}, "all methods": {"on_each_member's_sign": {"agree": 2, "disagree": 0}, "on_each_pair's_order": {"agree": 1, "disagree": 0}}, "HSE06-D3(BJ) against r²SCAN+rVV10": {"on_each_member's_sign": {"agree": 2, "disagree": 0}, "on_each_pair's_order": {"agree": 1, "disagree": 0}, "mean_difference": 0.03, "mean_absolute_difference_as_percent_of_the_mean_size": 3.5, "mean_absolute_difference_in_changes_between_members_as_percent_of_their_mean_size": 25.8}, "rev-vdW-DF2 against r²SCAN+rVV10": {"on_each_member's_sign": {"agree": 2, "disagree": 0}, "on_each_pair's_order": {"agree": 1, "disagree": 0}, "mean_difference": -0.02, "mean_absolute_difference_as_percent_of_the_mean_size": 1.7, "mean_absolute_difference_in_changes_between_members_as_percent_of_their_mean_size": 0.0}, "RPBE against r²SCAN+rVV10": {"on_each_member's_sign": {"agree": 2, "disagree": 0}, "on_each_pair's_order": {"agree": 1, "disagree": 0}, "mean_difference": -0.23, "mean_absolute_difference_as_percent_of_the_mean_size": 20.1, "mean_absolute_difference_in_changes_between_members_as_percent_of_their_mean_size": 32.3}}}, {"quantity": "the largest rise on the whole way from the reactants to the products, any desorption included, in eV", "methods_and_checks": ["Plane-wave PAW DFT on slabs in the DFT code, with no zero-point terms. A learned potential proposed the structures, r²SCAN+rVV10 converged them, and any other method is a single point on those. This sort of step missed our check against measurements. Against 2 measured activation energies of water's and methanol's sticking on Si(001), with zero-point terms added, r²SCAN+rVV10 was off by 0.45 eV on average (123% of their mean size), and too low in each. On the same structures the error was 0.27 eV (74%) in HSE06-D3(BJ), 0.33 eV (92%) in rev-vdW-DF2, 0.15 eV (40%) in RPBE. An apparent activation energy of sticking is only a rough measure of the saddle's energy from the gas. No precursor was checked. RPBE has no dispersion term, so can put a state that dispersion binds, as it does a large adsorbed molecule, far too high. The methods' agreement is therefore also counted without it."], "members": [{"member": "SiH(NMe₂)₃", "note": "Its own record lists a doubt.", "r²SCAN+rVV10": 0.99, "HSE06-D3(BJ)": 0.98, "rev-vdW-DF2": 0.97, "RPBE": 1.29}, {"member": "SiMe₃(NMe₂)", "r²SCAN+rVV10": 1.3, "HSE06-D3(BJ)": 1.37, "rev-vdW-DF2": 1.28, "RPBE": 1.26}], "agreement": {"margin": 0.03, "all methods but RPBE": {"on_each_member's_sign": {"agree": 2, "disagree": 0}, "on_each_pair's_order": {"agree": 1, "disagree": 0}}, "all methods": {"on_each_member's_sign": {"agree": 2, "disagree": 0}, "on_each_pair's_order": {"agree": 0, "disagree": 0, "too_close_to_tell": 1}}, "HSE06-D3(BJ) against r²SCAN+rVV10": {"on_each_member's_sign": {"agree": 2, "disagree": 0}, "on_each_pair's_order": {"agree": 1, "disagree": 0}, "mean_difference": 0.03, "mean_absolute_difference_as_percent_of_the_mean_size": 3.5, "mean_absolute_difference_in_changes_between_members_as_percent_of_their_mean_size": 25.8}, "rev-vdW-DF2 against r²SCAN+rVV10": {"on_each_member's_sign": {"agree": 2, "disagree": 0}, "on_each_pair's_order": {"agree": 1, "disagree": 0}, "mean_difference": -0.02, "mean_absolute_difference_as_percent_of_the_mean_size": 1.7, "mean_absolute_difference_in_changes_between_members_as_percent_of_their_mean_size": 0.0}, "RPBE against r²SCAN+rVV10": {"on_each_member's_sign": {"agree": 2, "disagree": 0}, "on_each_pair's_order": {"agree": 0, "disagree": 0, "too_close_to_tell": 1}, "mean_difference": 0.13, "mean_absolute_difference_as_percent_of_the_mean_size": 14.8, "mean_absolute_difference_in_changes_between_members_as_percent_of_their_mean_size": 109.7}}}, {"quantity": "the saddle's energy from the gas, in eV", "methods_and_checks": ["Plane-wave PAW DFT on slabs in the DFT code, with no zero-point terms. A learned potential proposed the structures, r²SCAN+rVV10 converged them, and any other method is a single point on those. This sort of step missed our check against measurements. Against 2 measured activation energies of water's and methanol's sticking on Si(001), with zero-point terms added, r²SCAN+rVV10 was off by 0.45 eV on average (123% of their mean size), and too low in each. On the same structures the error was 0.27 eV (74%) in HSE06-D3(BJ), 0.33 eV (92%) in rev-vdW-DF2, 0.15 eV (40%) in RPBE. An apparent activation energy of sticking is only a rough measure of the saddle's energy from the gas. No precursor was checked. RPBE has no dispersion term, so can put a state that dispersion binds, as it does a large adsorbed molecule, far too high. The methods' agreement is therefore also counted without it."], "members": [{"member": "SiH(NMe₂)₃", "note": "Its own record lists a doubt.", "r²SCAN+rVV10": -0.59, "HSE06-D3(BJ)": -0.66, "rev-vdW-DF2": -0.26, "RPBE": 1.29}, {"member": "SiMe₃(NMe₂)", "r²SCAN+rVV10": -0.15, "HSE06-D3(BJ)": -0.17, "rev-vdW-DF2": 0.11, "RPBE": 1.26}], "agreement": {"margin": 0.03, "all methods but RPBE": {"on_each_member's_sign": {"agree": 1, "disagree": 1}, "on_each_pair's_order": {"agree": 1, "disagree": 0}}, "all methods": {"on_each_member's_sign": {"agree": 0, "disagree": 2}, "on_each_pair's_order": {"agree": 0, "disagree": 0, "too_close_to_tell": 1}}, "HSE06-D3(BJ) against r²SCAN+rVV10": {"on_each_member's_sign": {"agree": 2, "disagree": 0}, "on_each_pair's_order": {"agree": 1, "disagree": 0}, "mean_difference": -0.045, "mean_absolute_difference_as_percent_of_the_mean_size": 12.2, "mean_absolute_difference_in_changes_between_members_as_percent_of_their_mean_size": 11.4}, "rev-vdW-DF2 against r²SCAN+rVV10": {"on_each_member's_sign": {"agree": 1, "disagree": 1}, "on_each_pair's_order": {"agree": 1, "disagree": 0}, "mean_difference": 0.295, "mean_absolute_difference_as_percent_of_the_mean_size": 79.7, "mean_absolute_difference_in_changes_between_members_as_percent_of_their_mean_size": 15.9}, "RPBE against r²SCAN+rVV10": {"on_each_member's_sign": {"agree": 0, "disagree": 2}, "on_each_pair's_order": {"agree": 0, "disagree": 0, "too_close_to_tell": 1}, "mean_difference": 1.65, "mean_absolute_difference_as_percent_of_the_mean_size": 444.6, "mean_absolute_difference_in_changes_between_members_as_percent_of_their_mean_size": 106.8}}}, {"quantity": "the adsorption energy, in eV", "methods_and_checks": ["Plane-wave PAW DFT on slabs in the DFT code, with no zero-point terms. A learned potential proposed the structures, r²SCAN+rVV10 converged them, and any other method is a single point on those. This sort of step missed our check against measurements. Against 2 measured activation energies of water's and methanol's sticking on Si(001), with zero-point terms added, r²SCAN+rVV10 was off by 0.45 eV on average (123% of their mean size), and too low in each. On the same structures the error was 0.27 eV (74%) in HSE06-D3(BJ), 0.33 eV (92%) in rev-vdW-DF2, 0.15 eV (40%) in RPBE. An apparent activation energy of sticking is only a rough measure of the saddle's energy from the gas. No precursor was checked. RPBE has no dispersion term, so can put a state that dispersion binds, as it does a large adsorbed molecule, far too high. The methods' agreement is therefore also counted without it."], "members": [{"member": "SiH(NMe₂)₃", "note": "Its own record lists a doubt.", "r²SCAN+rVV10": -1.58, "HSE06-D3(BJ)": -1.64, "rev-vdW-DF2": -1.24, "RPBE": 0.57}, {"member": "SiMe₃(NMe₂)", "r²SCAN+rVV10": -1.45, "HSE06-D3(BJ)": -1.54, "rev-vdW-DF2": -1.17, "RPBE": 0.14}], "agreement": {"margin": 0.03, "all methods but RPBE": {"on_each_member's_sign": {"agree": 2, "disagree": 0}, "on_each_pair's_order": {"agree": 1, "disagree": 0}}, "all methods": {"on_each_member's_sign": {"agree": 0, "disagree": 2}, "on_each_pair's_order": {"agree": 0, "disagree": 1}}, "HSE06-D3(BJ) against r²SCAN+rVV10": {"on_each_member's_sign": {"agree": 2, "disagree": 0}, "on_each_pair's_order": {"agree": 1, "disagree": 0}, "mean_difference": -0.075, "mean_absolute_difference_as_percent_of_the_mean_size": 5.0, "mean_absolute_difference_in_changes_between_members_as_percent_of_their_mean_size": 23.1}, "rev-vdW-DF2 against r²SCAN+rVV10": {"on_each_member's_sign": {"agree": 2, "disagree": 0}, "on_each_pair's_order": {"agree": 1, "disagree": 0}, "mean_difference": 0.31, "mean_absolute_difference_as_percent_of_the_mean_size": 20.5, "mean_absolute_difference_in_changes_between_members_as_percent_of_their_mean_size": 46.2}, "RPBE against r²SCAN+rVV10": {"on_each_member's_sign": {"agree": 0, "disagree": 2}, "on_each_pair's_order": {"agree": 0, "disagree": 1}, "mean_difference": 1.87, "mean_absolute_difference_as_percent_of_the_mean_size": 123.4, "mean_absolute_difference_in_changes_between_members_as_percent_of_their_mean_size": 430.8}}}, {"quantity": "the reaction energy, in eV", "methods_and_checks": ["Plane-wave PAW DFT on slabs in the DFT code, with no zero-point terms. A learned potential proposed the structures, r²SCAN+rVV10 converged them, and any other method is a single point on those. This sort of step missed our check against measurements. Against 2 measured activation energies of water's and methanol's sticking on Si(001), with zero-point terms added, r²SCAN+rVV10 was off by 0.45 eV on average (123% of their mean size), and too low in each. On the same structures the error was 0.27 eV (74%) in HSE06-D3(BJ), 0.33 eV (92%) in rev-vdW-DF2, 0.15 eV (40%) in RPBE. An apparent activation energy of sticking is only a rough measure of the saddle's energy from the gas. No precursor was checked. RPBE has no dispersion term, so can put a state that dispersion binds, as it does a large adsorbed molecule, far too high. The methods' agreement is therefore also counted without it."], "members": [{"member": "SiH(NMe₂)₃", "note": "Its own record lists a doubt.", "r²SCAN+rVV10": -1.62, "HSE06-D3(BJ)": -1.76, "rev-vdW-DF2": -1.15, "RPBE": 0.28}, {"member": "SiMe₃(NMe₂)", "r²SCAN+rVV10": -1.45, "HSE06-D3(BJ)": -1.62, "rev-vdW-DF2": -1.08, "RPBE": -0.02}], "agreement": {"margin": 0.03, "all methods but RPBE": {"on_each_member's_sign": {"agree": 2, "disagree": 0}, "on_each_pair's_order": {"agree": 1, "disagree": 0}}, "all methods": {"on_each_member's_sign": {"agree": 0, "disagree": 1, "too_close_to_tell": 1}, "on_each_pair's_order": {"agree": 0, "disagree": 1}}, "HSE06-D3(BJ) against r²SCAN+rVV10": {"on_each_member's_sign": {"agree": 2, "disagree": 0}, "on_each_pair's_order": {"agree": 1, "disagree": 0}, "mean_difference": -0.155, "mean_absolute_difference_as_percent_of_the_mean_size": 10.1, "mean_absolute_difference_in_changes_between_members_as_percent_of_their_mean_size": 17.6}, "rev-vdW-DF2 against r²SCAN+rVV10": {"on_each_member's_sign": {"agree": 2, "disagree": 0}, "on_each_pair's_order": {"agree": 1, "disagree": 0}, "mean_difference": 0.42, "mean_absolute_difference_as_percent_of_the_mean_size": 27.4, "mean_absolute_difference_in_changes_between_members_as_percent_of_their_mean_size": 58.8}, "RPBE against r²SCAN+rVV10": {"on_each_member's_sign": {"agree": 0, "disagree": 1, "too_close_to_tell": 1}, "on_each_pair's_order": {"agree": 0, "disagree": 1}, "mean_difference": 1.67, "mean_absolute_difference_as_percent_of_the_mean_size": 108.5, "mean_absolute_difference_in_changes_between_members_as_percent_of_their_mean_size": 276.5}}}]}